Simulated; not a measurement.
{"formula": "Rb4Pu3HfSe8", "space_group": "R-3m", "property": "electric field gradients and quadrupole couplings", "method": {"name": "r²SCAN+rVV10", "program": "dft", "known_error": "In our tests on 74 crystals, none a known magnet or with a U, 83 quadrupole couplings lay typically 10% from the measured ones, but small ones can be far off, and in four salts with nearly degenerate d orbitals Fe's Mössbauer splittings were mostly 1.6 to 3 times too large."}, "notes": ["The gradients are for atoms at rest. Vzz is the tensor's principal value of largest size. A coupling is the size of eQVzz/h, for the isotope's tabulated quadrupole moment Q (Stone, IAEA, INDC(NDS)-0833, 2021). A site's number counts its element's sites in the structure's order.", "Spin–orbit coupling is left out, which can move the gradients at and beside Pu and Hf. In our tests it moved some heavy elements' by next to nothing, and Bi's in Bi₂Se₃ by over half.", "The gradients are those of the magnetic state, whose order, uneven filling of the orbitals or slight distortion can give a site a gradient or an asymmetry that the structure's symmetry forbids. Where it makes a site's atoms differ, the largest is given. An NQR line leaves out the hyperfine field of that order, which would split it.", "The remaining notes are on the crystal's structure and ground state.", "A partly filled 5f shell has several states in r²SCAN, and a calculation can end in one that is up to 0.1 eV per atom above the lowest, with another gap and another ranking of the magnetic orders. In our tests, r²SCAN's volumes for metals with moments on plutonium ran from 6% too small to 10% too large.", "The ground state's moments on plutonium are the spins alone, without the orbital moments that spin–orbit coupling brings. The real moments on plutonium, and their order, may be quite different, and in many such metals they vanish.", "r²SCAN+rVV10 can give a metal moments that are too large, or that the real one lacks, and can choose the wrong order."], "caution": "Some of these results are doubtful; see the notes after them.", "values": {"sites": {"Rb1": {"Vzz_1e21_V_per_m2": -3.78, "asymmetry": 0.0, "Vzz_axis": "along c", "isotope": "87Rb", "quadrupole_coupling_size_MHz": 12.2, "highest_NQR_line_MHz": 6.11}, "Rb2": {"Vzz_1e21_V_per_m2": -5.68, "asymmetry": 0.41, "Vzz_axis": "along c", "isotope": "87Rb", "quadrupole_coupling_size_MHz": 18.3, "highest_NQR_line_MHz": 9.42}, "Pu": {"Vzz_1e21_V_per_m2": null}, "Hf": {"Vzz_1e21_V_per_m2": -0.76, "asymmetry": 0.0, "isotope": "177Hf", "quadrupole_coupling_size_MHz": 62.2, "highest_NQR_line_MHz": 13.3}, "Se1": {"Vzz_1e21_V_per_m2": 1.13, "asymmetry": 0.0}, "Se2": {"Vzz_1e21_V_per_m2": 7.02, "asymmetry": 0.15}}}, "structure": {"cell": {"a": 8.476, "c": 23.579}, "sites": [["Rb", "3a", 0, 0, 0], ["Rb", "9e", 0.5, 0, 0], ["Pu", "9d", 0.5, 0, 0.5], ["Hf", "3b", 0, 0, 0.5], ["Se", "6c", 0, 0, 0.235], ["Se", "18h", 0.1543, 0.8457, 0.5646]], "relaxed_in": "r²SCAN+rVV10", "starting_structure": "a calculated one from the Alexandria database"}, "ground_state": {"method": "r²SCAN+rVV10", "program": "dft", "energy_above_hull_meV_per_atom": 10, "magnetic_order": "ferromagnetic", "kind_of_order_is_decided_in_this_method": false}, "notes_on_the_results": {"notes": ["In 10²¹ V/m², Vzz comes out as +17.6 (asymmetry 0.44) at Pu. That isn't given as a value, since the f shell may be partly filled, and this calculation can't be relied on for which of its orbitals are filled.", "At Hf, Se1 and Se2, a coarser mesh of k-points may change the gradient by up to a quarter, or by 0.04 × 10²¹ V/m² where it is small.", "The remaining notes are on the crystal's structure and ground state.", "The magnetic order is undecided, since the lowest states are too close to rank with confidence.", "The ground state's Fermi level lies about 0.2 eV above a gap of about 0.3 eV, with 1 electron between them for every 16 atoms. DFT can miss strong correlation in the 5f bands of plutonium, so the real states at the Fermi level may be quite different.", "Spin–orbit coupling takes the ground state's density of states at the Fermi level from 0.52 to 0.85 per eV per atom. So large a change may come from a sharp peak, and is then unreliable."]}, "run_times": {"this_property": ["r²SCAN+rVV10 single point with electric field gradients, 2 runs (16 atoms, spin-polarised): 2.1 min (432 k-points) and 2.6 min (6×6×6 k-mesh) on 16 vCPUs (Intel Xeon)."]}}